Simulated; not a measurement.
{"formula": "TmMo6Se8", "space_group": "R-3", "property": "orbital make-up of the electronic states", "method": {"name": "r²SCAN, with Löwdin's projections of the states", "program": "our DFT code", "known_error": "In our tests on 61 crystals, our DFT code and VASP agreed within 0.05 eV on a centre and 1 point on a share nine times in ten, but another choice of orbitals often changes a share by 10 to 60% of itself, and typically moves a centre by 0.1 eV, or by 0.3 for an early metal's d and 0.7 for a metal's p."}, "notes": ["Our DFT code projects the states on free atoms' orbitals, made orthogonal by Löwdin's method, and our own script averages over energy, so counts and shares are approximate.", "A shell's centre is the mean energy of the middle 80% of its filled states, over all its element's atoms, and its marks are the means around their 10% and 90% points. Its count includes its share of the bonds, so a formally empty shell has one too.", "Energies are from the Fermi level, and states are counted down to −17 eV. A shell may have gaps between its marks, so its centre is a mean and needn't be a level. Weight in a distant band can pull a mark far out, and the centre too.", "Densities of states are of both spins, and are converged to about 5%, except beside narrow peaks and in dips. Those at the Fermi level are averaged over about 0.1 eV, so beside a steep edge they take in its tail.", "The rest of the states lies in shells that aren't named, such as most elements' outer s, or in no orbital, as between the atoms. Most metals' empty p shells aren't projected on, so their neighbours' counts and shares take in part of that weight.", "The d shell of Tm is wide enough to take in part of the neighbours' states, so its weight in the filled states and at the Fermi level can be too high.", "These states are calculated without spin–orbit coupling, which would split Se 4p.", "The remaining notes are on the crystal's structure and ground state.", "Tm is calculated as trivalent, with its 4f electrons held in the core, so their moment and levels are left out. Its PAW file is pslibrary's, regenerated with an added f projector that was set by agreement with VASP."], "values": {"filled_shells": {"Tm 5d": {"electrons_per_atom": 1.7, "centre_eV": null, "lower_mark_eV": null, "upper_mark_eV": -0.9}, "Mo 4d": {"electrons_per_atom": 5.2, "centre_eV": -2.47, "lower_mark_eV": -6.1, "upper_mark_eV": -0.6}, "Se 4p": {"electrons_per_atom": 4.4, "centre_eV": -3.6, "lower_mark_eV": -5.6, "upper_mark_eV": -1.4}}, "states_at_the_fermi_level_per_eV_per_atom": 0.49, "mean_states_per_eV_per_atom_in_ranges_from_the_fermi_level": {"−1.5 to 0 eV": 0.74, "−0.3 to 0 eV": 0.45, "0 to 0.3 eV": 0.23, "0 to 1.5 eV": 0.16}, "shares_at_the_fermi_level_percent": {"Mo 4d": 66, "Se 4p": 28, "Tm 5d": 3, "the rest": 4}, "states_at_the_fermi_level_per_eV_per_atom_of_its_element": {"Tm 5d": 0.19, "Mo 4d": 0.81, "Se 4p": 0.26}}, "structure": {"cell": {"a": 9.494, "c": 11.75}, "sites": [["Tm", "3a", 0, 0, 0], ["Mo", "18f", 0.0181, 0.17, 0.4057], ["Se", "6c", 0, 0, 0.2351], ["Se", "18f", 0.0067, 0.6259, 0.7483]], "relaxed_in": "r²SCAN", "starting_structure": "a calculated one from the Materials Project"}, "ground_state": {"method": "r²SCAN", "program": "our DFT code", "energy_above_hull_meV_per_atom": 27, "magnetic_order_without_4f_moments": "none"}, "notes_on_the_results": {"notes": ["Part of Tm 5d lies far down, among the s bands, which pull its lower mark down to −12.7 eV, and can pull its centre too, which comes out at −4.46 eV, so neither is given as a value.", "Within 1.5 eV of the Fermi level the density of states, per eV and atom and averaged over about 0.1 eV, is highest (1.13) at −1.35 eV. Unaveraged, it is under 0.002, as in a gap or a very light band, from about +0.23 to +1.18 eV.", "The remaining notes are on the crystal's structure and ground state.", "The ground state's Fermi level lies about 0.2 eV below a gap of about 1.0 eV, with 1 hole between them for every 15 atoms."]}, "run_times": {"this_property": ["Our DFT code, r²SCAN single point with density of states (15 atoms, 6×6×6 k-mesh, 10×10×10 k-mesh for the density of states): 51 s on 16 vCPUs (AMD EPYC)."]}}